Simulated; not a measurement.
{"formula": "TlTmSe2", "space_group": "R-3m", "property": "infrared spectrum", "method": {"name": "r²SCAN+rVV10, from the harmonic vibrations at Γ and the Born charges, with the response to a field in r²SCAN", "program": "our DFT code", "known_error": "In our tests of r²SCAN on 200 measured infrared and Raman lines of 41 crystals, half of the frequencies were within 1.6% and nine in ten within 7%, soft ones worst, but no intensity was compared with a measurement; none of those tests used our PAW files with 4f in the core."}, "notes": ["By symmetry, the optical modes are A1g + Eg, seen in Raman spectra alone; and 2A2u + 2Eu, seen in infrared spectra alone.", "Only a few kinds of bond are examined in naming a mode's motion, so it may also stretch others.", "The lines are at their harmonic, transverse frequencies. Stability away from Γ wasn't calculated. Intensities are areas, averaged over directions and for a mole of the formula as it's written. A relative one has the largest as 100, and is null where symmetry forbids the line. Brackets give the direction of the field that is absorbed. Only the main shares of the kinetic energy are given.", "The values leave out spin–orbit coupling.", "The remaining notes are on the crystal's structure and ground state.", "Tm is calculated as trivalent, with its 4f electrons held in the core, so their moment and levels are left out. Its PAW file is pslibrary's, regenerated with an added f projector that was set by agreement with VASP.", "Tm's empty 4f level may really lie below the conduction band, and narrow the gap.", "The gap in r²SCAN+rVV10 is typically 20 to 30% too narrow, by our tests.", "With spin–orbit coupling a gap in r²SCAN+rVV10 is usually too narrow, so it needn't be nearer the real one than the gap without.", "The ground state's values with spin–orbit coupling are our DFT code's without it, plus the changes that VASP finds in r²SCAN, since our DFT code can't add it with our PAW files that hold 4f electrons in the core."], "caution": "The crystal's structure or ground state is in some doubt; see the notes after the results.", "values": {"infrared_active_lines": 4, "strongest_line_cm-1": 128, "its_intensity_km_per_mol": 625, "total_intensity_km_per_mol": 968, "highest_polar_longitudinal_frequency_cm-1": 202, "lines": [{"frequency_cm-1": 43, "symmetry": "Eu (⊥ c)", "relative_intensity": 4, "raman_active": false, "kinetic_energy": "Tl 61%, Tm 25%"}, {"frequency_cm-1": 67, "symmetry": "A2u (∥ c)", "relative_intensity": 23, "raman_active": false, "kinetic_energy": "Tl 59%, Se 32%"}, {"frequency_cm-1": 128, "symmetry": "Eu (⊥ c)", "relative_intensity": 100, "raman_active": false, "kinetic_energy": "Se 56%, Tm 44%", "motion": "stretches Tm–Se"}, {"frequency_cm-1": 134, "symmetry": "Eg", "relative_intensity": null, "raman_active": true, "kinetic_energy": "Se 100%"}, {"frequency_cm-1": 167, "symmetry": "A2u (∥ c)", "relative_intensity": 28, "raman_active": false, "kinetic_energy": "Tm 59%, Se 38%", "motion": "stretches Tm–Se"}, {"frequency_cm-1": 170, "symmetry": "A1g", "relative_intensity": null, "raman_active": true, "kinetic_energy": "Se 100%"}]}, "structure": {"cell": {"a": 4.073, "c": 23.109}, "sites": [["Tl", "3a", 0, 0, 0], ["Tm", "3b", 0, 0, 0.5], ["Se", "6c", 0, 0, 0.2342]], "relaxed_in": "r²SCAN+rVV10", "starting_structure": "a calculated one from the Materials Project"}, "ground_state": {"method": "r²SCAN+rVV10", "program": "our DFT code", "energy_above_hull_meV_per_atom": 0, "magnetic_order_without_4f_moments": "none"}, "notes_on_the_results": {"notes": ["The Born charges, as means over directions and each element's atoms, are 2.21 for Tl, 3.70 for Tm and −2.95 for Se. A line's dipole needn't follow from the mean Born charges, since their principal values run from 1.68 to 3.27 for Tl and from 2.77 to 4.16 for Tm.", "The remaining notes are on the crystal's structure and ground state.", "The ground state's band edges weren't searched for again with spin–orbit coupling, so its gap with that may be too wide."]}, "run_times": {"this_property": ["Our DFT code, r²SCAN+rVV10 finite-difference Γ-point phonons with their ground state (4 atoms, 196 k-points): 39 s on 16 vCPUs (AMD EPYC).", "Our DFT code, r²SCAN DFPT permittivity and Born charges with their ground state (4 atoms, 196 k-points, 256-point k-mesh for the field's response in a reduced basis, 2,376-point k-mesh for the sum of the electric susceptibility): 4.4 min on 4 vCPUs (AMD EPYC).", "Together these used 28 vCPU-minutes."]}}